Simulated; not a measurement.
{"formula": "CsGeCl3", "space_group": "R3m", "property": "surface energy and band edges", "of": {"face": "(1 0 -1 4)", "terminations": ["2 Cl, with Ge at 0.87 Å beneath it as cut", "Cl, with Cs at 0.19 Å beneath it as cut"]}, "method": {"name": "r²SCAN+rVV10 on a slab", "program": "dft"}, "notes": ["The cut breaks 14.2 Cs–Cl (3.78 to 3.81 Å) and 1.4 Ge–Cl (2.38 Å) bonds per nm², besides 4.3 Ge–Cl (2.98 Å) contacts, for the two new faces together.", "The slab's two sides differ, so its energy and stress are their means, and any pair of numbers is in the order of the terminations.", "The slab is bare and stoichiometric. A learned potential (PET-OMat) chose its cut.", "The remaining notes are on the crystal's structure and ground state.", "The gap of a halide in r²SCAN+rVV10 is typically 25 to 35% too narrow, by our tests."], "caution": "Some of these results are doubtful; see the notes after them.", "values": {"mean_surface_energy_J_per_m2": null, "ionisation_energy_eV": null, "electron_affinity_eV": null}, "structure": {"cell": {"a": 7.573, "c": 9.294}, "sites": [["Cs", "3a", 0, 0, 0], ["Ge", "3a", 0, 0, 0.4859], ["Cl", "9b", 0.1534, 0.8466, 0.3485]], "relaxed_in": "r²SCAN+rVV10", "starting_structure": "a calculated one from the Materials Project", "slab": {"atoms": 45, "thickness_A": 19.7, "surface_cell": {"a": 7.57, "b": 9.28, "gamma": 90.0}}}, "ground_state": {"method": "r²SCAN+rVV10", "program": "dft", "energy_above_hull_meV_per_atom": 0, "magnetic_order": "none"}, "notes_on_the_results": {"notes": ["Those differ slightly, which adds to the error of any difference between the runs, and can by itself fail a check.", "As cut, the slab has an electric field inside, from a polar cut or from charge that passes between its sides, and it wasn't relaxed. Another termination of this face needn't have one. Such a field tilts a slab's levels, and makes its energy depend on its thickness. So its figures are unreliable, and none is given as a value."], "on_the_method": {"known_error": "None applies, since it gives no value."}}, "run_times": {"this_property": ["The learned potential PET-OMat, first guess at the structure, which DFT may not use (5 atoms): 9 s on 4 vCPUs (Intel Xeon).", "The learned potential PET-OMat, screening and relaxations of candidate slabs, 5 runs (at most 128 atoms): from 49 s (1 face) to 3.5 min (12 faces) on 16 vCPUs (AMD EPYC), summing to 8.5 min.", "r²SCAN+rVV10 relaxation in a fixed cell, 4 runs (cell with vacuum): from 27 s (20 atoms, 9 k-points, 6 steps) to 58 s (45 atoms, 6 k-points, 6 steps) on 16 vCPUs, summing to 2.8 min.", "r²SCAN+rVV10 single point, 9 runs: from 7 s (5 atoms, 80 k-points) to 68 s (5 atoms, 1,344 k-points) on 4 vCPUs (Intel Xeon), summing to 4.2 min.", "r²SCAN+rVV10 single point, 10 runs: from 10 s (20 atoms, 16 k-points, cell with vacuum) to 41 s (45 atoms, 9 k-points, cell with vacuum) on 16 vCPUs (Intel Xeon), summing to 4.3 min.", "r²SCAN+rVV10 single point with band energies, 2 runs (cell with vacuum): 75 s (30 atoms, 12 k-points, bands at 29 k-points) and 82 s (45 atoms, 9 k-points, bands at 14 k-points) on 16 vCPUs (Intel Xeon).", "r²SCAN+rVV10 single point with band energies (5 atoms, 54 k-points, bands at 1 k-point): 7 s on 4 vCPUs (Intel Xeon).", "HSE06 single point, 3 runs: from 5 s (5 atoms, 54 k-points) to 47 s (30 atoms, 4 k-points, cell with vacuum) on 16 vCPUs (Intel Xeon), summing to 80 s.", "r²SCAN+rVV10 single point, 2 runs (20 atoms, cell with vacuum): 59 s (16 k-points) and 2.3 min (121 k-points) on 16 vCPUs (Intel Xeon).", "Together these used 6.4 vCPU-hours.", "These runs were for 7 cuts of its faces together."]}}